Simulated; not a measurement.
{"title": "H(g) + Cl* → HCl(g), at a surface Si atom at a step's edge on otherwise H-covered 4H-SiC(000-1) with bilayer steps", "sort": "abstraction by a radical", "process": "epitaxy on 4H-SiC from the vapour, or its doping, pretreatment or contamination", "equation": "H(g) + Cl* → HCl(g)", "surface": "H-covered 4H-SiC(000-1) with bilayer steps: the face that ends in C, with a strip of the top bilayer, four zigzag chains wide, that runs along ⟨11-20⟩ and repeats every eight. The slab is two atomic layers thinner between the strips. The site is at the edge that ends in atoms with one dangling bond each. At the other edge, a top atom of Si is bonded to the lower terrace, and one of C bears two H. The terraces are far narrower than an off-axis wafer's, and only one of the polytype's two sorts of bilayer is on top. Each dangling bond bears H, except at the reacting site. The site is two neighbouring atoms of a step's edge (Si and Si), of which the first bears Cl and the second H. The step takes place at the first of those two atoms. In the equation, * marks a group on the surface.", "molecules": ["atomic hydrogen"], "series": [{"series": "abstraction by a radical, as the face changes (reaction: H(g) + Cl* → HCl(g); crystal: 4H-SiC; cover of the other sites: H; other atom's group: H)", "what_changes": "the face", "here": "(000-1) with bilayer steps, at a surface Si atom at a step's edge"}, {"series": "abstraction by a radical, as the reaction changes (crystal: 4H-SiC; face: (000-1) with bilayer steps; cover of the other sites: H; other atom's group: H; at a surface Si atom at a step's edge)", "what_changes": "the reaction", "here": "H(g) + Cl* → HCl(g)"}], "method": {"slab": "The slab has 6 atomic layers, and was built at the bulk's r²SCAN+rVV10 lattice constants. Its lowest two layers are held, as is the underside's ending of H. The top's reconstruction and cover were chosen, and weren't tested against others. For this record DFT relaxed all but the 96 held atoms of the slab's 232 (Si₈₀C₈₀H₇₁Cl), in a periodic cell of 12.30 by 21.30 Å at 90° (2.62 nm²) that is 22.5 Å high.", "dft": "Plane-wave PAW DFT in our DFT code, with a cutoff of 510 eV (around which the plane waves fade out), the single k-point (0.25, 0.25), Gaussian smearing of 0.02 eV and a dipole correction. Each gas is one molecule in a box, at the same cutoff. Structures were converged on r²SCAN+rVV10's own forces, to 0.03 eV/Å unless a doubt says otherwise, by our optimiser, in which a learned potential only chooses the next point. Each energy is then a single point with a search for lower electronic states, magnetic ones included. The values in HSE06-D3(BJ), rev-vdW-DF2, RPBE and ωB97M-V are such single points on r²SCAN+rVV10's structures, and not those methods' own minima or saddles. RPBE has no dispersion term, so can put a state that dispersion binds, as it does a large adsorbed molecule, far too high.", "search": "Paths were searched with the potential PET-MAD (PET-MAD-S 1.6, learned from r²SCAN without spin), with D3(BJ) added. From 1 choice of reacting atoms it relaxed 80 poses with the bonds half made, tried to climb from 14 of them to saddles, and drove the bonds from 26 other starts, and found 1 path. One of the lowest paths was then tried in DFT. Each saddle has a negative curvature in DFT, and was followed down on both sides. A lower path, or another reaction altogether, may exist. Any barrier between the gas and the path's start wasn't searched for in DFT.", "clusters": "A value “on a cluster” is the slab's in ωB97M-V, plus the named method's less ωB97M-V's on C3H10ClSi, which is cut from each structure around the reacting atoms, with H on its 7 cut bonds. A gas is its own cluster. Those runs are our DFT code's, all-electron and scalar-relativistic, with the functionals in x2c-TZVPPall with added diffuse functions, and with no counterpoise correction. CCSD(T) is on restricted Hartree–Fock orbitals, with a frozen core and frozen natural orbitals, in x2c-TZVPPall, and MP2 adds the step to x2c-QZVPPall with diffuse functions, without extrapolating. Whatever the cluster leaves out, such as most of a molecule's binding by dispersion, stays the hybrid's. As a test of the cut, the change from r²SCAN+rVV10 to ωB97M-V in the barrier differs by 0.06 eV between cluster and slab, or 12% of that value.", "zero_point_terms": "They are harmonic, from the vibrations of 8 atoms at and around the reacting bonds, with all the others held. Each is for r²SCAN+rVV10's own states, and needn't suit a method whose value is between others.", "warnings": "The optimiser's points go through the program's interface for dynamics, which can warn of a trajectory's energy whenever the search jumps to an unrelated structure. A real change of electronic state at a given structure shows against its single point, and is then listed as a doubt."}, "known_errors": ["This sort of step missed our check against measurements. Against 3 measured activation energies for an H atom to take hydrogen from silicon or diamond, with zero-point terms added and the lowest of our mechanisms for each, r²SCAN+rVV10 was off by 0.15 eV on average (131% of their mean size), and too low in each. Most of that error is diamond's, as silicon has almost no barrier.", "In 94 random steps of this kind, a second search with two to four times the tries found a path more than 0.1 eV lower, or one with no barrier, in 6, where barriers averaged 1.0 eV. Six slower ones hadn't ended, and neither search can find a mechanism that wasn't among its routes.", "On our structures, mostly of non-metals, VASP's single points repeated 133 of r²SCAN+rVV10's barriers to 0.008 eV on average (1% of their mean size), and 159 reaction energies to 0.012 eV (1%). A finer k-mesh moved such values by under 0.01 eV on average (under 1%), and by 0.17 eV at most.", "Energies are electronic ones, extrapolated to no smearing, with no zero-point, thermal or entropy terms and no spin–orbit coupling. They hold for this slab and coverage, and the slab's size wasn't varied for this case."], "reacting_bonds": {"site_and_mechanism": "the radical bonds to the Cl atom", "bonds_to_form": ["H233–Cl232"], "bonds_to_break": ["Si19–Cl232"]}, "outcome": "One saddle was found on the path.", "values": [{"quantity": "barrier", "definition": "The energy of the saddle less that of intermediate 1.", "eV": {"r²SCAN+rVV10": 0.46, "CCSD(T) on a cluster": 0.75, "HSE06-D3(BJ)": 0.57, "rev-vdW-DF2": 0.29, "RPBE": 0.22, "ωB97M-V": 0.74}, "agreement": "The slab's 4 methods with dispersion span 0.45 eV, or 98% of r²SCAN+rVV10's value.", "zero_point_term_to_add_eV": {"r²SCAN+rVV10": 0.03}}, {"quantity": "saddle's energy from the gas", "definition": "The energy of the saddle less that of the reactants apart. It's negative where the saddle lies below the gas's level.", "eV": {"r²SCAN+rVV10": 0.36, "CCSD(T) on a cluster": 0.74, "HSE06-D3(BJ)": 0.52, "rev-vdW-DF2": 0.19, "RPBE": 0.3, "ωB97M-V": 0.76}, "agreement": "The slab's 4 methods with dispersion agree on the sign, and span 0.57 eV, or 158% of r²SCAN+rVV10's value. RPBE, without dispersion, has the same sign as r²SCAN+rVV10.", "zero_point_term_to_add_eV": {"r²SCAN+rVV10": 0.05}}, {"quantity": "reverse barrier", "definition": "The energy of the saddle less that of the path's end.", "eV": {"r²SCAN+rVV10": 0.28, "CCSD(T) on a cluster": 0.57, "HSE06-D3(BJ)": 0.34, "rev-vdW-DF2": 0.28, "RPBE": 0.47, "ωB97M-V": 0.47}, "agreement": "The slab's 4 methods with dispersion span 0.19 eV, or 68% of r²SCAN+rVV10's value.", "zero_point_term_to_add_eV": {"r²SCAN+rVV10": -0.1}}, {"quantity": "largest rise", "definition": "Each method's own largest rise from one state to a later one, between the reactants and the products, among the states that it calculated. In r²SCAN+rVV10 it's from intermediate 1 to the saddle.", "eV": {"r²SCAN+rVV10": 0.46, "CCSD(T) on a cluster": 0.75, "HSE06-D3(BJ)": 0.57, "rev-vdW-DF2": 0.29, "RPBE": 0.3, "ωB97M-V": 0.76}, "agreement": "The slab's 4 methods with dispersion span 0.47 eV, or 102% of r²SCAN+rVV10's value.", "zero_point_term_to_add_eV": {"r²SCAN+rVV10": 0.03}}, {"quantity": "adsorption energy", "definition": "The energy of intermediate 1 less that of the reactants apart. It's negative where the gas binds, before it reacts. Only places near the reacting sites were searched.", "eV": {"r²SCAN+rVV10": -0.1, "CCSD(T) on a cluster": 0.0, "HSE06-D3(BJ)": -0.05, "rev-vdW-DF2": -0.1, "RPBE": 0.09, "ωB97M-V": 0.02}, "agreement": "The slab's 4 methods with dispersion lie on both sides of zero, and span 0.12 eV. RPBE, without dispersion, has the opposite sign to r²SCAN+rVV10.", "zero_point_term_to_add_eV": {"r²SCAN+rVV10": 0.03}}, {"quantity": "reaction energy", "definition": "The energy of the products apart less that of the reactants apart. It's negative where the step releases energy. The surface after was relaxed from this path's end, and may not be in its lowest form.", "eV": {"r²SCAN+rVV10": 0.24, "CCSD(T) on a cluster": 0.35, "HSE06-D3(BJ)": 0.39, "rev-vdW-DF2": 0.08, "RPBE": -0.23, "ωB97M-V": 0.46}, "agreement": "The slab's 4 methods with dispersion agree on the sign, and span 0.38 eV, or 158% of r²SCAN+rVV10's value. RPBE, without dispersion, has the opposite sign to r²SCAN+rVV10.", "zero_point_term_to_add_eV": {"r²SCAN+rVV10": 0.13}}, {"quantity": "reaction energy before anything leaves", "definition": "The energy of the path's end less that of the reactants apart.", "eV": {"r²SCAN+rVV10": 0.08, "CCSD(T) on a cluster": 0.17, "HSE06-D3(BJ)": 0.18, "rev-vdW-DF2": -0.09, "RPBE": -0.17, "ωB97M-V": 0.29}, "agreement": "The slab's 4 methods with dispersion disagree on the sign, and span 0.38 eV. RPBE, without dispersion, has the opposite sign to r²SCAN+rVV10.", "zero_point_term_to_add_eV": {"r²SCAN+rVV10": 0.16}}, {"quantity": "desorption energy of what leaves", "definition": "The energy of the products apart less that of the path's end. It includes the surface's relaxation afterwards, and no barrier to it was searched for.", "eV": {"r²SCAN+rVV10": 0.16, "CCSD(T) on a cluster": 0.18, "HSE06-D3(BJ)": 0.21, "rev-vdW-DF2": 0.18, "RPBE": -0.06, "ωB97M-V": 0.17}, "agreement": "The slab's 4 methods with dispersion agree on the sign, and span 0.05 eV, or 31% of r²SCAN+rVV10's value. RPBE, without dispersion, has the opposite sign to r²SCAN+rVV10.", "zero_point_term_to_add_eV": {"r²SCAN+rVV10": -0.03}}], "rate_constants": {"about": "log₁₀ of rates in s⁻¹ over one saddle at one site, by harmonic transition-state theory. Each takes its method's energies, and r²SCAN+rVV10's quantum vibrations of the atoms that the zero-point terms cover, with those under 50 cm⁻¹ raised to that. The spread is that of the methods with dispersion. It isn't the whole error, since tunnelling, other paths, anharmonic motion and the other atoms' entropy are left out. None is given where a barrier is too low for the theory, or from a molecule that the method binds by under 3kT. They haven't been checked against measurements, and aren't rates of growth or etching.", "tables": [{"of": "From the gas over the saddle. It's for a free site and an ideal gas at 1 Torr, and holds while adsorbed molecules mostly desorb again. None is given where they would mostly fill the site.", "rates": [{"celsius": 1100, "log10_per_second": {"r²SCAN+rVV10": 4.0, "CCSD(T) on a cluster": 2.6, "HSE06-D3(BJ)": 3.4, "rev-vdW-DF2": 4.6, "RPBE": 4.2, "ωB97M-V": 2.5}, "spread_in_decades": 2.1}, {"celsius": 1350, "log10_per_second": {"r²SCAN+rVV10": 4.3, "CCSD(T) on a cluster": 3.1, "HSE06-D3(BJ)": 3.8, "rev-vdW-DF2": 4.8, "RPBE": 4.4, "ωB97M-V": 3.0}, "spread_in_decades": 1.8}, {"celsius": 1600, "log10_per_second": {"r²SCAN+rVV10": 4.4, "CCSD(T) on a cluster": 3.4, "HSE06-D3(BJ)": 4.0, "rev-vdW-DF2": 4.9, "RPBE": 4.6, "ωB97M-V": 3.4}, "spread_in_decades": 1.5}]}]}, "notes": ["Where two minima follow each other on the path, the saddle between them wasn't located. They can differ in conformation or in bonding."], "states": {"about": "All of these are r²SCAN+rVV10's, unless a key names another method. An atom's number is its place in the cell, and a bonded neighbour is any atom within about 1.3 times the sum of the covalent radii, which at a saddle can be a mere contact. Energies count from the surface before the step, with any arriving gas far away. An imaginary wavenumber is from DFT's curvature along a direction that the optimiser's model gave, so its size is a lower limit. Stiff vibrations are the harmonic ones above 1300 cm⁻¹, of the atoms around the reacting bonds alone. Atoms' moments are Hirshfeld's. A slab's gap and edges are those of the whole thin slab at its k-points, surface states and underside included, so they aren't the material's own. Those points omit Γ, so they can overstate even the slab's gap, and serve only to compare states. Where a molecule has no bound empty level, its LUMO is a state of its box. The dipole is the whole cell's, and is positive where its positive end is on top.", "in_order": [{"state": "the surface before the step", "is": "a minimum", "lengths_Å": {"Si19–Cl232": 2.12}, "stiff_vibrations_per_cm": [3014, 3014], "bonded_neighbours_Å": {"Si19": "C3 1.85, C2 1.85, C47 1.88, Cl232 2.12", "Cl232": "Si19 2.12"}, "bader_charges_e": {"Si19": 2.91, "Cl232": -0.8}, "gap_eV": {"r²SCAN+rVV10": 3.29, "HSE06-D3(BJ)": 3.89}, "band_edges_from_the_vacuum_eV": {"r²SCAN+rVV10": {"highest_filled": -4.63, "lowest_empty": -1.34}, "HSE06-D3(BJ)": {"highest_filled": -5.03, "lowest_empty": -1.14}}, "dipole_e_Å": 2.36}, {"state": "the arriving gas", "is": "an atom of H", "bonded_neighbours_Å": {"H233": "none"}, "bader_charges_e": {"H233": 0.0}, "moments_muB": {"molecule": 1.0, "H233": 1.0}}, {"state": "the path's start", "is": "a minimum", "energy_eV": -0.02, "lengths_Å": {"H233–Cl232": 3.32, "Si19–Cl232": 2.12}}, {"state": "intermediate 1", "is": "a minimum", "energy_eV": -0.1, "lengths_Å": {"H233–Cl232": 3.05, "Si19–Cl232": 2.12}, "stiff_vibrations_per_cm": [3013, 3013], "bonded_neighbours_Å": {"Si19": "C2 1.85, C3 1.85, C47 1.88, Cl232 2.12", "Cl232": "Si19 2.12", "H233": "none"}, "bader_charges_e": {"Si19": 2.91, "Cl232": -0.8, "H233": 0.0}, "moments_muB": {"cell": 1.0, "H233": 0.85}, "gap_eV": {"r²SCAN+rVV10": 2.03, "HSE06-D3(BJ)": 3.55}, "dipole_e_Å": 2.35}, {"state": "the saddle", "is": "a saddle", "energy_eV": 0.36, "lengths_Å": {"H233–Cl232": 1.53, "Si19–Cl232": 2.44}, "angles_deg": {"Si19–Cl232–H233": 171}, "imaginary_wavenumber_per_cm": 236, "stiff_vibrations_per_cm": [3019, 3019], "bonded_neighbours_Å": {"Si19": "C2 1.85, C3 1.85, C47 1.87, Cl232 2.44", "Cl232": "H233 1.53, Si19 2.44", "H233": "Cl232 1.53"}, "bader_charges_e": {"Si19": 2.55, "Cl232": -0.52, "H233": 0.05}, "moments_muB": {"cell": 1.0, "H233": 0.39, "Si19": 0.24, "Cl232": 0.18}, "gap_eV": {"r²SCAN+rVV10": 1.84, "HSE06-D3(BJ)": 2.15}, "dipole_e_Å": 2.3}, {"state": "the path's end", "is": "a minimum", "energy_eV": 0.08, "lengths_Å": {"H233–Cl232": 1.29, "Si19–Cl232": 3.72}, "stiff_vibrations_per_cm": [2884, 3015, 3015], "bonded_neighbours_Å": {"Si19": "C2 1.87, C3 1.87, C47 1.88", "Cl232": "H233 1.29", "H233": "Cl232 1.29"}, "bader_charges_e": {"Si19": 2.17, "Cl232": -0.3, "H233": 0.27}, "moments_muB": {"cell": 1.0, "Si19": 0.55}, "gap_eV": {"r²SCAN+rVV10": 1.8, "HSE06-D3(BJ)": 2.23}, "dipole_e_Å": 2.57}, {"state": "the surface after the step", "is": "a minimum", "stiff_vibrations_per_cm": [3015, 3015], "bonded_neighbours_Å": {"Si19": "C3 1.87, C2 1.87, C47 1.88"}, "bader_charges_e": {"Si19": 2.14}, "moments_muB": {"cell": 1.0, "Si19": 0.58}, "gap_eV": {"r²SCAN+rVV10": 1.86, "HSE06-D3(BJ)": 2.3}, "band_edges_from_the_vacuum_eV": {"r²SCAN+rVV10": {"highest_filled": -3.77, "lowest_empty": -1.91}, "HSE06-D3(BJ)": {"highest_filled": -4.07, "lowest_empty": -1.77}}, "dipole_e_Å": 2.49}, {"state": "the leaving gas", "is": "a molecule of HCl", "lengths_Å": {"H233–Cl232": 1.28}, "stiff_vibrations_per_cm": [2975], "bonded_neighbours_Å": {"Cl232": "H233 1.28", "H233": "Cl232 1.28"}, "bader_charges_e": {"Cl232": -0.29, "H233": 0.29}, "homo_lumo_gap_eV": {"r²SCAN+rVV10": 7.77, "HSE06-D3(BJ)": 8.29}}]}, "structures": {"about": "Positions in Å of the reacting groups and the atoms that hold them, with the vacuum along +z. The slab is periodic in its plane, so two bonded atoms may be printed a cell apart. The minima and saddles are r²SCAN+rVV10's.", "the path's start": "C2 4.60 9.75 13.12; C3 7.70 9.75 13.12; Si19 6.15 8.91 12.54; C47 6.15 8.86 10.67; Cl232 6.15 7.06 13.57; H233 6.12 5.36 16.42", "the saddle": "C2 4.60 9.73 13.13; C3 7.70 9.73 13.13; Si19 6.15 8.92 12.51; C47 6.15 8.87 10.64; Cl232 6.14 6.86 13.81; H233 6.11 5.70 14.80", "the path's end": "C2 4.61 9.73 13.13; C3 7.69 9.73 13.13; Si19 6.15 8.87 12.50; C47 6.15 8.88 10.62; Cl232 6.12 5.55 14.18; H233 6.10 4.43 14.81"}, "run_times": ["relaxations with the learned potential PET-MAD and D3(BJ) (232 atoms): 47 s on 8 vCPUs (Intel Xeon).", "search for the step's paths with the learned potential PET-MAD and D3(BJ) (233 atoms): 9,214 s on 16 vCPUs (Intel Xeon).", "r²SCAN+rVV10 relaxation in our DFT code, with the learned potential PET-MAD choosing the steps, 4 runs (231 to 233 atoms): 95 to 823 s each on 16 vCPUs (AMD EPYC).", "r²SCAN+rVV10 single point in our DFT code, with a search for lower electronic states, 8 runs (231 to 233 atoms): 217 to 461 s each on 16 vCPUs (AMD EPYC, Intel Xeon).", "r²SCAN+rVV10 relaxation of a molecule in our DFT code, with the learned potential PET-MAD choosing the steps, 2 runs (1 to 2 atoms): 22 to 35 s each on 8 vCPUs (AMD EPYC).", "r²SCAN+rVV10 single point of a molecule in our DFT code, with a search for lower electronic states, 2 runs (1 to 2 atoms): 22 to 34 s each on 8 vCPUs (AMD EPYC).", "r²SCAN+rVV10 search for saddles and their ends in our DFT code, with the learned potential PET-MAD choosing the steps (233 atoms): 11,838 s on 16 vCPUs (AMD EPYC).", "rev-vdW-DF2 single point of a molecule in our DFT code, with a search for lower electronic states, 2 runs (1 to 2 atoms): 10 to 16 s each on 8 vCPUs (AMD EPYC).", "RPBE single point of a molecule in our DFT code, with a search for lower electronic states, 2 runs (1 to 2 atoms): 7 to 10 s each on 8 vCPUs (AMD EPYC).", "HSE06-D3(BJ) single point of a molecule in our DFT code, with a search for lower electronic states, 2 runs (1 to 2 atoms): 8 to 17 s each on 8 vCPUs (AMD EPYC).", "ωB97M-V single point of a molecule in our DFT code, with a search for lower electronic states, 2 runs (1 to 2 atoms): 18 to 40 s each on 8 vCPUs (AMD EPYC).", "rev-vdW-DF2 single point in our DFT code, with a search for lower electronic states (232 atoms): 121 s on 16 vCPUs (AMD EPYC).", "RPBE single point in our DFT code, with a search for lower electronic states (232 atoms): 96 s on 16 vCPUs (AMD EPYC).", "HSE06-D3(BJ) single point in our DFT code, with a search for lower electronic states (232 atoms): 24 s on one H200.", "ωB97M-V single point in our DFT code, with a search for lower electronic states (232 atoms): 88 s on one H200.", "rev-vdW-DF2 single points on 4 structures in our DFT code, with a search for lower electronic states (233 atoms): 786 s on 16 vCPUs (AMD EPYC).", "RPBE single points on 4 structures in our DFT code, with a search for lower electronic states (233 atoms): 656 s on 16 vCPUs (AMD EPYC).", "HSE06-D3(BJ) single points on 4 structures in our DFT code, with a search for lower electronic states (233 atoms): 89 s on one H200.", "ωB97M-V single points on 4 structures in our DFT code, with a search for lower electronic states (233 atoms): 318 s on one H200.", "r²SCAN+rVV10 force constants by finite differences in our DFT code, 5 runs (231 to 233 atoms): 770 to 2,291 s each on 16 vCPUs (AMD EPYC).", "r²SCAN+rVV10 force constants by finite differences in our DFT code, 2 runs (1 to 2 atoms): 24 to 35 s each on 8 vCPUs (AMD EPYC).", "single points of a molecule or a capped cluster in HSE06-D3(BJ), ωB97M-V, r²SCAN+rVV10, in a triple-zeta basis, in our DFT code, 7 runs (1 to 15 atoms): 3 to 17 s each on 8 vCPUs (AMD EPYC, Intel Xeon).", "CCSD(T) of a molecule or a capped cluster in a triple-zeta basis, with MP2 in a quadruple-zeta one, in our DFT code, 7 runs (1 to 15 atoms): 2 to 167 s each on 8 vCPUs (AMD EPYC)."]}